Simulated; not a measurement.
{"material": "amorphous Dy₀.₉Al₀.₁O₁.₀₉N₀.₂₇ on Si", "family": "amorphous insulators on silicon, germanium and other cubic channels", "design": {"channel": "Si", "host": "Dy", "guest": "Al", "share": 0.1, "nitrogen": 0.2}, "what": "one periodic stack of amorphous Dy₀.₉Al₀.₁O₁.₀₉N₀.₂₇ and Si(001), with two interfaces", "formula": "Al5Dy43N16O64Si88", "method": "A stack is periodic, with two abrupt interfaces on Si(001), and has no native oxide, interlayer, hydrogen or fixed charge. The insulator has just enough extra anions to take the electrons of the faces' cut bonds. The insulator was melted and quenched between the faces by the learned potential PET-MAD, with every mass set to 25 u, under restraints that keep the channel whole, its back bonds free of anions, the anions apart and the film unpolarised. Then r²SCAN relaxed it for up to about eight steps at one k-point, with the channel's inner planes held, and lined up the two sides by the potentials at their atoms. The insulator's edges are medians over 6 cells of the glass alone, which PET-MAD quenched and r²SCAN relaxed. They are from PBE0 with 1/ε∞ of exact exchange, in one snapshot of PET-MAD's zero-point and 300 K vibrations. The channel's edges are HSE06's at r²SCAN's lattice, with the valence edge raised as spin–orbit coupling raises r²SCAN's. The code is our DFT code, but for the channel's lattice and spin–orbit shift and the glass's ε∞, which are VASP's.", "check_against_measurements": {"summary": "This method failed its check, against internal photoemission from one group on 12 channels and photoemission from seven groups on silicon. Between channels, a change in the insulator's conduction edge over the channel's valence edge was 0.68 eV off (root mean square), where 0.5 was allowed and predicting no change gives 0.70. A change of insulator was 0.69 eV off for electrons, against 0.64, and 0.87 for holes, against 0.92. Without silica, both were about twice as far off as predicting no change. Against internal photoemission, the conduction edges of insulators other than silica lay 0.5 eV too low on silicon, on average, and 0.5 eV too high on germanium. Barriers for holes were 0.7 eV too high on average, and Al₂O₃'s and HfO₂'s on silicon 0.9 to 2.3 eV too high. Nine of the alloy channels weren't compared, SiGe among them. The channel's gap, which the barrier for electrons subtracts, is unchecked, as are the density, the permittivity and the bonds.", "properties": {}}, "known_limit": "Where our DFT code holds a lanthanide's 4f shell in the core, it uses pslibrary's PAW files with an added f projector. That projector was set by agreement with VASP, so a repeat in VASP isn't wholly independent.", "caveats": ["The potential feels no long-range field, and it sets where the ions near the interface end up, and so the interface's dipole. Melting eight pairs again in r²SCAN moved their mean barriers by up to 0.7 eV, and the standard errors leave that out.", "A stack has a gap if r²SCAN gives it over 0.3 eV at its one k-point. The others are averaged in, and the mean is unsound if they are the majority.", "The learned potential treated Dy as Y. DFT has Dy with its 4f shell in the core, so the edges leave out any 4f levels.", "By our own rule, a cell is partly crystallised if its cations' strongest Bragg peak is over half a perfect crystal's. Glassy ones have 0.15 to 0.4 of it, and some lie between.", "The hybrid's gaps of these glasses can miss those of real films by about 2 eV either way. Silica's is 9.9 eV against a measured 8.9 (Afanas'ev and Stesmans, 2000)."], "against_photoemission": "This very pair wasn't compared. Nitrogen moves the valence edge, and this design may miss by another amount.", "this_stack": {"electron_barrier_ev": 0.95, "hole_barrier_ev": 1.823, "r2scan_gap_at_one_k_point_ev": 1.011}, "mean_of_all_stacks": {"electron_barrier_ev": 1.395, "hole_barrier_ev": 1.377, "percent_with_a_gap": 50.0}, "partly_crystallised": false, "strongest_bragg_peak_of_the_cations": 0.341, "mean_atom_of_the_channel_faces": {"bonds_to_insulator_anions": 2.0, "bonds_to_insulator_cations": 0.0, "bonds_along_the_face": 0.0, "share_with_under_four_bonds": 0.0}, "largest_force_left_ev_angstrom": 0.081, "quench_ps": 14.1, "structure_from_learned_potential": {"lattice_angstrom": [[10.88, 0.0, 0.0], [0.0, 10.88, 0.0], [0.0, 0.0, 31.277]], "sites_fractional": [["Si", 0.99, 0.9836, 0.4314], ["Si", 0.2742, 0.2728, 0.4312], ["Si", 0.0465, 0.5161, 0.4466], ["Si", 0.2322, 0.7424, 0.4331], ["Si", 0.5143, 0.0572, 0.444], ["Si", 0.7315, 0.2476, 0.4402], ["Si", 0.4744, 0.4852, 0.4369], ["Si", 0.7667, 0.7723, 0.4334], ["Si", 0.1278, 0.3827, 0.3927], ["Si", 0.3838, 0.133, 0.3903], ["Si", 0.1291, 0.8784, 0.3882], ["Si", 0.3745, 0.6291, 0.3919], ["Si", 0.6239, 0.381, 0.394], ["Si", 0.8746, 0.1364, 0.3952], ["Si", 0.6166, 0.8863, 0.3949], ["Si", 0.8811, 0.6132, 0.3991], ["Si", 0.0013, 0.2542, 0.3497], ["Si", 0.2554, 0.0056, 0.3477], ["Si", 0.9969, 0.7449, 0.3498], ["Si", 0.2518, 0.5029, 0.3476], ["Si", 0.5062, 0.2566, 0.3473], ["Si", 0.7508, 0.0058, 0.3502], ["Si", 0.5017, 0.7542, 0.3491], ["Si", 0.7519, 0.5035, 0.3506], ["Si", 0.125, 0.125, 0.3044], ["Si", 0.375, 0.375, 0.3044], ["Si", 0.125, 0.625, 0.3044], ["Si", 0.375, 0.875, 0.3044], ["Si", 0.625, 0.125, 0.3044], ["Si", 0.875, 0.375, 0.3044], ["Si", 0.625, 0.625, 0.3044], ["Si", 0.875, 0.875, 0.3044], ["Si", 0.0, 0.0, 0.2609], ["Si", 0.25, 0.25, 0.2609], ["Si", 0.0, 0.5, 0.2609], ["Si", 0.25, 0.75, 0.2609], ["Si", 0.5, 0.0, 0.2609], ["Si", 0.75, 0.25, 0.2609], ["Si", 0.5, 0.5, 0.2609], ["Si", 0.75, 0.75, 0.2609], ["Si", 0.125, 0.375, 0.2174], ["Si", 0.375, 0.125, 0.2174], ["Si", 0.125, 0.875, 0.2174], ["Si", 0.375, 0.625, 0.2174], ["Si", 0.625, 0.375, 0.2174], ["Si", 0.875, 0.125, 0.2174], ["Si", 0.625, 0.875, 0.2174], ["Si", 0.875, 0.625, 0.2174], ["Si", 0.0, 0.25, 0.1739], ["Si", 0.25, 0.0, 0.1739], ["Si", 0.0, 0.75, 0.1739], ["Si", 0.25, 0.5, 0.1739], ["Si", 0.5, 0.25, 0.1739], ["Si", 0.75, 0.0, 0.1739], ["Si", 0.5, 0.75, 0.1739], ["Si", 0.75, 0.5, 0.1739], ["Si", 0.125, 0.125, 0.1304], ["Si", 0.375, 0.375, 0.1304], ["Si", 0.125, 0.625, 0.1304], ["Si", 0.375, 0.875, 0.1304], ["Si", 0.625, 0.125, 0.1304], ["Si", 0.875, 0.375, 0.1304], ["Si", 0.625, 0.625, 0.1304], ["Si", 0.875, 0.875, 0.1304], ["Si", 0.9978, 0.001, 0.0844], ["Si", 0.2505, 0.2472, 0.0855], ["Si", 0.0023, 0.496, 0.087], ["Si", 0.248, 0.7489, 0.0879], ["Si", 0.5007, 0.9988, 0.0875], ["Si", 0.7527, 0.2464, 0.0864], ["Si", 0.5, 0.4981, 0.0856], ["Si", 0.7478, 0.7508, 0.0869], ["Si", 0.1212, 0.3661, 0.0416], ["Si", 0.3736, 0.116, 0.0428], ["Si", 0.1182, 0.8637, 0.0431], ["Si", 0.3654, 0.6208, 0.0436], ["Si", 0.6247, 0.3663, 0.0424], ["Si", 0.8719, 0.1252, 0.0385], ["Si", 0.6245, 0.8772, 0.0429], ["Si", 0.874, 0.6231, 0.0459], ["Si", 0.9785, 0.2687, 0.9932], ["Si", 0.2603, 0.9692, 0.0018], ["Si", 0.0099, 0.7207, 0.9984], ["Si", 0.2139, 0.5189, 0.0002], ["Si", 0.518, 0.2191, 0.9993], ["Si", 0.728, 0.0152, 0.9952], ["Si", 0.4751, 0.7679, 0.0042], ["Si", 0.7717, 0.4798, 0.003], ["N", 0.2241, 0.148, 0.5683], ["O", 0.1583, 0.3631, 0.7448], ["O", 0.1353, 0.1618, 0.872], ["O", 0.1458, 0.3794, 0.5923], ["O", 0.612, 0.6008, 0.8187], ["O", 0.2568, 0.5278, 0.8062], ["Dy", 0.2771, 0.1939, 0.9227], ["Dy", 0.8237, 0.7067, 0.8128], ["O", 0.0864, 0.8943, 0.8696], ["Dy", 0.5256, 0.7938, 0.8107], ["Dy", 0.2339, 0.9833, 0.6185], ["O", 0.3432, 0.8119, 0.8413], ["Al", 0.2543, 0.5104, 0.9037], ["O", 0.7145, 0.7642, 0.4843], ["O", 0.9102, 0.3677, 0.8864], ["N", 0.0514, 0.4595, 0.4989], ["Dy", 0.3614, 0.7244, 0.5813], ["O", 0.9427, 0.7721, 0.9543], ["O", 0.3058, 0.5554, 0.5379], ["O", 0.5309, 0.7134, 0.9593], ["Dy", 0.0897, 0.8052, 0.7267], ["O", 0.7127, 0.5458, 0.9609], ["N", 0.0998, 0.6056, 0.9811], ["Dy", 0.7446, 0.4294, 0.8506], ["N", 0.5919, 0.6201, 0.683], ["O", 0.9259, 0.8521, 0.6878], ["N", 0.9284, 0.2409, 0.5908], ["O", 0.6249, 0.9077, 0.6826], ["O", 0.1233, 0.5818, 0.8847], ["Dy", 0.1554, 0.5255, 0.6416], ["O", 0.7829, 0.9541, 0.9519], ["Dy", 0.9934, 0.4921, 0.7358], ["O", 0.3672, 0.3826, 0.4531], ["O", 0.998, 0.9918, 0.6063], ["O", 0.2912, 0.3694, 0.8774], ["Dy", 0.7307, 0.6603, 0.5538], ["Dy", 0.442, 0.4917, 0.8365], ["Dy", 0.8629, 0.9149, 0.5126], ["O", 0.482, 0.4059, 0.771], ["O", 0.1466, 0.6853, 0.6031], ["O", 0.5365, 0.574, 0.5736], ["Dy", 0.2627, 0.0054, 0.836], ["O", 0.8737, 0.8821, 0.4411], ["Dy", 0.8309, 0.2482, 0.7649], ["Dy", 0.5016, 0.8133, 0.4854], ["O", 0.0346, 0.0006, 0.4818], ["O", 0.6209, 0.1178, 0.983], ["O", 0.5378, 0.8057, 0.553], ["Dy", 0.9685, 0.066, 0.6787], ["O", 0.7861, 0.3189, 0.4816], ["Dy", 0.8971, 0.3688, 0.5333], ["N", 0.3422, 0.4586, 0.6565], ["Dy", 0.6023, 0.1488, 0.6695], ["O", 0.1574, 0.6148, 0.7086], ["Dy", 0.4745, 0.7816, 0.6955], ["Dy", 0.772, 0.7166, 0.6804], ["O", 0.2432, 0.8735, 0.5591], ["Dy", 0.1814, 0.3142, 0.8158], ["Dy", 0.9825, 0.008, 0.8153], ["Dy", 0.5364, 0.4878, 0.6366], ["O", 0.4527, 0.2835, 0.9586], ["O", 0.8047, 0.4883, 0.578], ["Dy", 0.0025, 0.9693, 0.9264], ["N", 0.3001, 0.1628, 0.7912], ["Al", 0.8547, 0.0897, 0.5937], ["N", 0.7404, 0.0286, 0.5562], ["Dy", 0.5097, 0.488, 0.943], ["O", 0.1622, 0.9655, 0.6897], ["Dy", 0.5063, 0.1922, 0.7733], ["Dy", 0.2308, 0.1573, 0.722], ["Dy", 0.1608, 0.708, 0.8293], ["Dy", 0.6916, 0.0278, 0.8552], ["Dy", 0.4186, 0.8343, 0.9077], ["O", 0.9192, 0.5602, 0.6716], ["N", 0.5988, 0.8486, 0.8792], ["O", 0.2988, 0.8084, 0.4748], ["N", 0.9299, 0.7476, 0.5434], ["Dy", 0.2369, 0.0165, 0.5082], ["O", 0.9801, 0.2342, 0.816], ["O", 0.141, 0.8933, 0.7864], ["N", 0.628, 0.1491, 0.4614], ["N", 0.4091, 0.188, 0.695], ["Dy", 0.2352, 0.346, 0.5274], ["O", 0.4333, 0.6788, 0.7547], ["Al", 0.9761, 0.2228, 0.8768], ["O", 0.368, 0.0378, 0.8947], ["O", 0.808, 0.4625, 0.7755], ["Dy", 0.1122, 0.6536, 0.5247], ["O", 0.5598, 0.9864, 0.7919], ["O", 0.5189, 0.5475, 0.4832], ["O", 0.883, 0.3883, 0.9832], ["O", 0.892, 0.0826, 0.8802], ["O", 0.1495, 0.1835, 0.6514], ["O", 0.3905, 0.8439, 0.6353], ["O", 0.3707, 0.87, 0.9843], ["O", 0.2246, 0.2065, 0.4748], ["Dy", 0.5642, 0.1498, 0.5335], ["Dy", 0.9576, 0.54, 0.9201], ["Dy", 0.6216, 0.5462, 0.7509], ["O", 0.9183, 0.0605, 0.747], ["Dy", 0.727, 0.7504, 0.9252], ["N", 0.8221, 0.6245, 0.8784], ["O", 0.7884, 0.0778, 0.6455], ["O", 0.7601, 0.768, 0.6127], ["O", 0.6741, 0.1515, 0.7342], ["N", 0.8092, 0.9125, 0.8141], ["Dy", 0.7326, 0.955, 0.7478], ["Al", 0.4589, 0.4947, 0.5332], ["Al", 0.0941, 0.2218, 0.598], ["O", 0.1883, 0.024, 0.9606], ["O", 0.2827, 0.4614, 0.9573], ["O", 0.3865, 0.6028, 0.8968], ["O", 0.6552, 0.3352, 0.6515], ["O", 0.5733, 0.4218, 0.8849], ["N", 0.4503, 0.0133, 0.4922], ["N", 0.123, 0.6509, 0.4531], ["Dy", 0.6168, 0.9225, 0.6053], ["O", 0.0267, 0.214, 0.9477], ["O", 0.5057, 0.1044, 0.6049], ["Dy", 0.8445, 0.3781, 0.6412], ["O", 0.7092, 0.7433, 0.7514], ["Dy", 0.3148, 0.4999, 0.735], ["Dy", 0.3442, 0.2602, 0.6286], ["Dy", 0.9713, 0.7932, 0.6095], ["O", 0.0045, 0.6678, 0.7805], ["O", 0.4442, 0.3366, 0.5462], ["O", 0.9186, 0.3078, 0.7032], ["O", 0.6848, 0.2288, 0.8202]]}, "structure_after_r2scan": {"lattice_angstrom": [[10.88, 0.0, 0.0], [0.0, 10.88, 0.0], [0.0, 0.0, 31.277]], "sites_fractional": [["Si", 0.9885, 0.983, 0.4316], ["Si", 0.2736, 0.2675, 0.4304], ["Si", 0.0407, 0.5107, 0.4446], ["Si", 0.2298, 0.7386, 0.4344], ["Si", 0.5132, 0.0482, 0.4425], ["Si", 0.7272, 0.2426, 0.4402], ["Si", 0.4727, 0.4811, 0.4357], ["Si", 0.7658, 0.7737, 0.4339], ["Si", 0.1262, 0.3774, 0.3923], ["Si", 0.3838, 0.1289, 0.3896], ["Si", 0.1302, 0.8778, 0.3894], ["Si", 0.3738, 0.6284, 0.3924], ["Si", 0.6233, 0.3776, 0.3936], ["Si", 0.8733, 0.1352, 0.3954], ["Si", 0.6158, 0.8838, 0.3949], ["Si", 0.8785, 0.6129, 0.3996], ["Si", 0.9999, 0.2516, 0.3491], ["Si", 0.2537, 0.0039, 0.3474], ["Si", 0.9969, 0.7447, 0.3501], ["Si", 0.2502, 0.5012, 0.3479], ["Si", 0.5049, 0.255, 0.3469], ["Si", 0.7506, 0.0042, 0.35], ["Si", 0.501, 0.7524, 0.349], ["Si", 0.7507, 0.5028, 0.3503], ["Si", 0.125, 0.125, 0.3044], ["Si", 0.375, 0.375, 0.3044], ["Si", 0.125, 0.625, 0.3044], ["Si", 0.375, 0.875, 0.3044], ["Si", 0.625, 0.125, 0.3044], ["Si", 0.875, 0.375, 0.3044], ["Si", 0.625, 0.625, 0.3044], ["Si", 0.875, 0.875, 0.3044], ["Si", 0.0, 0.0, 0.2609], ["Si", 0.25, 0.25, 0.2609], ["Si", 0.0, 0.5, 0.2609], ["Si", 0.25, 0.75, 0.2609], ["Si", 0.5, 0.0, 0.2609], ["Si", 0.75, 0.25, 0.2609], ["Si", 0.5, 0.5, 0.2609], ["Si", 0.75, 0.75, 0.2609], ["Si", 0.125, 0.375, 0.2174], ["Si", 0.375, 0.125, 0.2174], ["Si", 0.125, 0.875, 0.2174], ["Si", 0.375, 0.625, 0.2174], ["Si", 0.625, 0.375, 0.2174], ["Si", 0.875, 0.125, 0.2174], ["Si", 0.625, 0.875, 0.2174], ["Si", 0.875, 0.625, 0.2174], ["Si", 0.0, 0.25, 0.1739], ["Si", 0.25, 0.0, 0.1739], ["Si", 0.0, 0.75, 0.1739], ["Si", 0.25, 0.5, 0.1739], ["Si", 0.5, 0.25, 0.1739], ["Si", 0.75, 0.0, 0.1739], ["Si", 0.5, 0.75, 0.1739], ["Si", 0.75, 0.5, 0.1739], ["Si", 0.125, 0.125, 0.1304], ["Si", 0.375, 0.375, 0.1304], ["Si", 0.125, 0.625, 0.1304], ["Si", 0.375, 0.875, 0.1304], ["Si", 0.625, 0.125, 0.1304], ["Si", 0.875, 0.375, 0.1304], ["Si", 0.625, 0.625, 0.1304], ["Si", 0.875, 0.875, 0.1304], ["Si", 0.9997, 0.0002, 0.0844], ["Si", 0.2506, 0.2473, 0.085], ["Si", 0.0029, 0.4957, 0.0863], ["Si", 0.2491, 0.7485, 0.0872], ["Si", 0.5015, 0.9988, 0.087], ["Si", 0.753, 0.2463, 0.0862], ["Si", 0.5006, 0.4984, 0.0852], ["Si", 0.7494, 0.7495, 0.0863], ["Si", 0.122, 0.3658, 0.04], ["Si", 0.3766, 0.1187, 0.0417], ["Si", 0.1215, 0.8662, 0.0419], ["Si", 0.3676, 0.6204, 0.0422], ["Si", 0.6273, 0.3685, 0.0419], ["Si", 0.8728, 0.1236, 0.0387], ["Si", 0.6264, 0.8767, 0.0422], ["Si", 0.8772, 0.6245, 0.0442], ["Si", 0.976, 0.2654, 0.9923], ["Si", 0.266, 0.9715, 0.0004], ["Si", 0.0156, 0.7222, 0.9966], ["Si", 0.2173, 0.5177, 0.9986], ["Si", 0.5239, 0.2207, 0.9985], ["Si", 0.7305, 0.0147, 0.9945], ["Si", 0.4778, 0.7684, 0.003], ["Si", 0.7748, 0.4798, 0.0015], ["N", 0.227, 0.1535, 0.5668], ["O", 0.166, 0.3611, 0.7433], ["O", 0.1453, 0.1695, 0.8721], ["O", 0.1517, 0.3771, 0.594], ["O", 0.6244, 0.603, 0.8172], ["O", 0.262, 0.5303, 0.8039], ["Dy", 0.2933, 0.1936, 0.9212], ["Dy", 0.8298, 0.7085, 0.8112], ["O", 0.0965, 0.9013, 0.8685], ["Dy", 0.5351, 0.7945, 0.8099], ["Dy", 0.2884, 0.9987, 0.6211], ["O", 0.3515, 0.8108, 0.8394], ["Al", 0.262, 0.5098, 0.9023], ["O", 0.7121, 0.7654, 0.4843], ["O", 0.922, 0.3698, 0.8843], ["N", 0.0504, 0.4563, 0.4973], ["Dy", 0.3592, 0.7178, 0.582], ["O", 0.9495, 0.7758, 0.9525], ["O", 0.3067, 0.5489, 0.536], ["O", 0.5362, 0.7152, 0.958], ["Dy", 0.1031, 0.8053, 0.7248], ["O", 0.7159, 0.5453, 0.959], ["N", 0.106, 0.6078, 0.9789], ["Dy", 0.7544, 0.4354, 0.85], ["N", 0.6119, 0.6127, 0.6809], ["O", 0.9421, 0.8502, 0.684], ["N", 0.9291, 0.2435, 0.5881], ["O", 0.6325, 0.9121, 0.6816], ["O", 0.131, 0.5795, 0.8825], ["Dy", 0.1518, 0.5284, 0.6414], ["O", 0.7858, 0.9554, 0.9507], ["Dy", 0.0015, 0.4912, 0.7355], ["O", 0.3653, 0.3788, 0.4515], ["O", 0.9787, 0.9935, 0.6002], ["O", 0.3046, 0.3717, 0.875], ["Dy", 0.7354, 0.6616, 0.5534], ["Dy", 0.4496, 0.4972, 0.835], ["Dy", 0.8625, 0.9203, 0.5142], ["O", 0.4914, 0.4044, 0.7708], ["O", 0.1524, 0.6772, 0.5986], ["O", 0.5388, 0.5735, 0.5713], ["Dy", 0.2682, 0.0038, 0.8357], ["O", 0.872, 0.8835, 0.4423], ["Dy", 0.8373, 0.2465, 0.7641], ["Dy", 0.4962, 0.8064, 0.4863], ["O", 0.0331, 0.002, 0.482], ["O", 0.6251, 0.1185, 0.9816], ["O", 0.5383, 0.8028, 0.5526], ["Dy", 0.979, 0.056, 0.6748], ["O", 0.783, 0.315, 0.4811], ["Dy", 0.8928, 0.3707, 0.5325], ["N", 0.3474, 0.4737, 0.654], ["Dy", 0.5983, 0.145, 0.6688], ["O", 0.1653, 0.6144, 0.7086], ["Dy", 0.4959, 0.7714, 0.6957], ["Dy", 0.7913, 0.7104, 0.6784], ["O", 0.2573, 0.8842, 0.5657], ["Dy", 0.1896, 0.3135, 0.8157], ["Dy", 0.9915, 0.009, 0.8137], ["Dy", 0.5444, 0.4882, 0.6339], ["O", 0.4634, 0.2844, 0.9563], ["O", 0.8018, 0.4886, 0.5786], ["Dy", 0.0095, 0.9739, 0.9264], ["N", 0.3072, 0.1632, 0.7908], ["Al", 0.8464, 0.096, 0.5933], ["N", 0.7286, 0.0329, 0.5569], ["Dy", 0.5156, 0.4884, 0.9418], ["O", 0.1791, 0.9631, 0.6865], ["Dy", 0.517, 0.1917, 0.7763], ["Dy", 0.2335, 0.158, 0.722], ["Dy", 0.1673, 0.7065, 0.8276], ["Dy", 0.7023, 0.0259, 0.8547], ["Dy", 0.4266, 0.8331, 0.9063], ["O", 0.933, 0.5568, 0.6696], ["N", 0.6072, 0.8458, 0.8774], ["O", 0.2872, 0.7921, 0.4803], ["N", 0.9344, 0.7483, 0.5407], ["Dy", 0.2332, 0.0147, 0.5109], ["O", 0.9889, 0.2304, 0.8145], ["O", 0.1502, 0.8943, 0.7845], ["N", 0.6241, 0.1427, 0.4606], ["N", 0.403, 0.1926, 0.6902], ["Dy", 0.2353, 0.3416, 0.5267], ["O", 0.4474, 0.6689, 0.7541], ["Al", 0.9841, 0.2226, 0.8765], ["O", 0.3797, 0.0374, 0.8927], ["O", 0.8161, 0.4626, 0.7763], ["Dy", 0.1157, 0.6463, 0.5212], ["O", 0.5709, 0.9859, 0.7908], ["O", 0.5188, 0.541, 0.4818], ["O", 0.8837, 0.3865, 0.9812], ["O", 0.9003, 0.0815, 0.8781], ["O", 0.1459, 0.1842, 0.6509], ["O", 0.4142, 0.83, 0.6356], ["O", 0.3742, 0.8705, 0.9823], ["O", 0.2244, 0.2021, 0.4742], ["Dy", 0.5562, 0.1406, 0.5328], ["Dy", 0.9663, 0.5415, 0.919], ["Dy", 0.6317, 0.5427, 0.7501], ["O", 0.9247, 0.0611, 0.7437], ["Dy", 0.734, 0.7504, 0.9253], ["N", 0.8316, 0.6269, 0.8772], ["O", 0.7943, 0.097, 0.6471], ["O", 0.77, 0.7682, 0.6117], ["O", 0.6741, 0.1555, 0.7329], ["N", 0.8183, 0.9135, 0.8119], ["Dy", 0.7384, 0.9575, 0.7459], ["Al", 0.4599, 0.4906, 0.5323], ["Al", 0.0943, 0.219, 0.5971], ["O", 0.1985, 0.0278, 0.9581], ["O", 0.2864, 0.4587, 0.9557], ["O", 0.3932, 0.6043, 0.8956], ["O", 0.6502, 0.3265, 0.646], ["O", 0.5807, 0.4267, 0.883], ["N", 0.4438, 0.0046, 0.4901], ["N", 0.116, 0.6459, 0.4491], ["Dy", 0.6145, 0.9133, 0.6055], ["O", 0.0173, 0.2042, 0.9468], ["O", 0.4861, 0.0823, 0.6054], ["Dy", 0.8435, 0.3696, 0.6409], ["O", 0.7166, 0.7451, 0.7485], ["Dy", 0.3224, 0.4971, 0.7334], ["Dy", 0.3371, 0.2779, 0.6276], ["Dy", 0.985, 0.7983, 0.6056], ["O", 0.0099, 0.672, 0.7789], ["O", 0.4448, 0.3331, 0.5469], ["O", 0.9172, 0.3206, 0.7045], ["O", 0.6904, 0.2238, 0.8195]]}, "definitions": "The barrier for holes is the channel's valence edge less the insulator's, and that for electrons is the insulator's conduction edge less the channel's. By our own rule, the glass's valence edge passes over one filled level for every 20 anions, which in oxides usually puts it 0.2 to 0.7 eV under the highest, and with nitrogen can put it further. Its conduction edge passes over up to as many empty levels that are spread over fewer than ten atoms.", "run_times": ["r²SCAN and HSE06 on the channel's crystal in our DFT code (8 atoms): 26 s on 16 vCPUs (Intel Xeon).", "melt, quench and vibrations of the glass with PET-MAD, 6 runs (97 atoms): 771 to 2,212 s each on 4 vCPUs (AMD EPYC, Intel Xeon).", "r²SCAN relaxation of the glass in our DFT code, 6 runs (97 atoms): 201 to 434 s each on 16 vCPUs (Intel Xeon).", "levels of the glass in our DFT code, once with HSE06 and twice with dielectric-dependent PBE0, 6 runs (97 atoms): 341 to 575 s each on 16 vCPUs (AMD EPYC, Intel Xeon).", "melt and quench of the insulator on the channel with PET-MAD, 10 runs (216 atoms): 539 to 1,076 s each on 16 vCPUs (AMD EPYC, Intel Xeon).", "r²SCAN relaxation of the stack in our DFT code, 10 runs (216 atoms): 137 to 373 s each on 16 vCPUs (AMD EPYC, Intel Xeon)."]}